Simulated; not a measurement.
{"formula": "Sc2NiAu", "space_group": "P4/mmm", "property": "electric field gradients and quadrupole couplings", "method": {"name": "r²SCAN", "program": "our DFT code", "known_error": "These runs use's own PAW data, which differ from the ground state's."}, "notes": ["The gradients are for atoms at rest. Vzz is the tensor's principal value of largest size. A coupling is the size of eQVzz/h, for the isotope's tabulated quadrupole moment Q (Stone, IAEA, INDC(NDS)-0833, 2021).", "Spin–orbit coupling is left out, which can move the gradients at and beside Au. In our tests it moved some heavy elements' by next to nothing, and Bi's in Bi₂Se₃ by over half."], "caution": "Some of these results are doubtful; see the notes after them.", "structure": {"cell": {"a": 3.246, "c": 6.637}, "sites": [["Sc", "2g", 0, 0, 0.2302], ["Ni", "1c", 0.5, 0.5, 0], ["Au", "1d", 0.5, 0.5, 0.5]], "relaxed_in": "r²SCAN", "starting_structure": "a calculated one from the Alexandria database"}, "values": {"sites": {"Sc": {"Vzz_1e21_V_per_m2": 0.15, "asymmetry": 0.0, "isotope": "45Sc", "quadrupole_coupling_size_MHz": 0.814, "highest_NQR_line_MHz": 0.175}, "Ni": {"Vzz_1e21_V_per_m2": 0.62, "asymmetry": 0.0, "isotope": "61Ni", "quadrupole_coupling_size_MHz": 2.45, "highest_NQR_line_MHz": 1.22}, "Au": {"Vzz_1e21_V_per_m2": -7.94, "asymmetry": 0.0, "Vzz_axis": "along c", "isotope": "197Au", "quadrupole_coupling_size_MHz": 105, "highest_NQR_line_MHz": 52.5}}}, "ground_state": {"method": "r²SCAN", "program": "our DFT code", "energy_above_hull_meV_per_atom": 16, "magnetic_order": "none"}, "notes_on_the_results": {"notes": ["By Löwdin's projections in our DFT code, Au's d orbitals hold 9.60 electrons, and dxy + dx²−y² − (dxz + dyz)/2 − dz² is +0.02, with z along the axis of Vzz. These counts move charge from anions to cations, so they compare only between sites with like neighbours, and to about 0.03 electron. A positive imbalance makes Vzz more positive, but uneven p orbitals, which aren't counted, often outweigh it.", "The gradient at Au is less sure than the known error says. Those of linear gold(I) were 11 to 38% too small, and those of square-planar gold(III) up to 1.9 mm/s off, most of all where the measured one is near zero.", "The gradient at Ni is less sure than the known error says. In our repeats of gradients over 0.3 × 10²¹ V/m² that passed our other checks, our DFT code's and VASP's sizes differed by over a quarter at 17 of 48 sites of Ni, against 4% of the sites of most other elements.", "At Sc and Ni, a coarser mesh of k-points may change the gradient by up to a quarter, or by 0.04 × 10²¹ V/m² where it is small."]}, "run_times": {"this_property": ["Our DFT code, r²SCAN single point with electric field gradients (4 atoms, 13,824 k-points): 57 s on 4 vCPUs (Intel Xeon).", "Our DFT code, r²SCAN single point with electric field gradients on a coarser k-mesh as a check (4 atoms, 5,776 k-points): 43 s on 4 vCPUs (Intel Xeon).", "Our DFT code, r²SCAN single point (4 atoms, 2,800 k-points): 20 s on 4 vCPUs (AMD EPYC).", "Together these used 8.0 vCPU-minutes."]}}